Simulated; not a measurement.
{"formula": "VFe2Pd", "space_group": "P4/mmm", "property": "magnetic ground state among collinear orders", "method": {"name": "r²SCAN", "program": "dft", "known_error": "On metals of V to Ni other than oxides and halides in our tests, it told rightly whether a magnet has a net moment or is an antiferromagnet in 82 of 96, made strong magnets' net moments 14% too large on average, and gave moments to 13 of 22 that have no magnetic order. Its competing phases and elements may have used any of our builds. Put on one zero, their energies agreed within 0.13 meV per atom in nine of ten, but about one magnetic run in fifty ended in another state."}, "notes": ["The moments are spins alone, and a site's is that within a sphere whose radius is about 0.4 of its atom's shortest bond.", "Moments that are too large can reverse the polarisation's sign, as they do in iron.", "r²SCAN puts the magnetic metals Cr, Fe and Co too low in energy beside many of their compounds, so one that has been made can seem unstable, most of all where that element is among its competing phases.", "In our tests r²SCAN made most magnetic metals' net moments too large, a few by over half. A weak moment can be several times too large, and even a large one may not be real."], "caution": "Some of these results are doubtful; see the notes after them.", "structure": {"cell": {"a": 3.764, "c": 3.705}, "sites": [["V", "1a", 0, 0, 0], ["Fe", "2e", 0, 0.5, 0.5], ["Pd", "1c", 0.5, 0.5, 0]], "relaxed_in": "r²SCAN", "starting_structure": "a calculated one from the Alexandria database"}, "values": {"magnetic_order": "ferrimagnetic", "kind_of_order_is_decided_in_this_method": true, "net_moment_μB_per_formula_unit": 2.79, "magnetisation_T": 0.62, "site_moments_μB": {"V": -2.1, "Fe": 2.73, "Pd": 0.04}, "spin_polarisation_at_fermi_level_percent": -87, "list_of_orders": [{"order": "the ground state's order (spins opposed in all of the Fe–V pairs at 2.64 Å, none of the Fe–Fe pairs at 2.66 Å and none of the V–V pairs at 3.70 Å)", "energy_meV_per_magnetic_atom": 0}, {"order": "spins opposed in 3/4 of the Fe–V pairs at 2.64 Å, half of the Fe–Fe pairs at 2.66 Å and none of the V–V pairs at 3.70 Å (1.4 μB on V)", "energy_meV_per_magnetic_atom": 211}, {"order": "spins opposed in half of the Fe–V pairs at 2.64 Å, half of the Fe–Fe pairs at 2.66 Å and none of the V–V pairs at 3.70 Å (1.4 μB on V)", "energy_meV_per_magnetic_atom": 260}]}, "ground_state": {"method": "r²SCAN", "program": "dft", "energy_above_hull_meV_per_atom": 64}, "notes_on_the_results": {"notes": ["By their coarse meshes of k-points, the list's energies can be several meV off.", "The polarisation is averaged over about 0.1 eV, and is negative since it favours the minority spin.", "Spins are opposed in all of the Fe–V pairs at 2.64 Å and in none of the Fe–Fe pairs at 2.66 Å.", "This is the lowest state found from ten collinear starts. The list's distances and energies, per V or Fe atom, are from rougher runs with fewer k-points, on the structure relaxed from parallel spins. Some spins of a parallel start turned over by themselves, so there is no relaxed parallel state to compare with. The list leaves out further states, from +274 up."]}}